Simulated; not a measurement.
{"formula": "SmAsO4", "space_group": "I4_1/a", "property": "lattice thermal conductivity", "of": {"temperature_K": 600}, "method": {"name": "the phonons' Boltzmann equation with three-phonon, four-phonon and isotope scattering, and wave-like tunnelling between branches, on forces from r²SCAN", "program": "Our DFT code, phono3py 4.13 and FourPhonon 1.3, with our own scripts for the force constants", "known_error": "In our test of r²SCAN near 300 K on 44 crystals that are bonded in three dimensions, it lay typically 13% above single crystals' measured values and 50% above polycrystals', and one in ten was off by a factor of 2."}, "notes": ["The crystal is taken as perfectly ordered, and any mixing of its elements on one kind of site, as in a solid solution, would usually lower the conductivity, and greatly if their masses differ widely.", "The conductivity is a mean over directions, for the perfect lattice as it is at 0 K, whether or not that survives to this temperature.", "The force constants were fitted to the forces in 118 randomly displaced supercells, with Born charges found by perturbation theory in our DFT code with r²SCAN.", "The strongest bonds set the cubic forces' share, which says little of a loosely held atom.", "The carriers' medians are weighted by the heat that each mode carries, and that of the free path needn't be the product of the other two. These medians follow whichever modes still carry the heat, so more scattering can raise them.", "Branches are counted from the lowest at each wavevector.", "The phonons' mesh has 810 wavevectors, and a listed mode's share of the heat is that of all its equivalent wavevectors together. The modes nearest Γ also stand for the longer waves that the mesh misses, so their shares, and those of the lowest frequencies, depend on the mesh.", "Tunnelling between branches is in the conductivity, and is left out of the shares of the heat and of the medians.", "The 4f levels of Sm, which scatter phonons and hold heat in a real crystal, are left out.", "Wavevectors q are in the reciprocal axes of the conventional cell.", "Our tests of these vibrations against measurement had no crystal with a partly filled 4f shell in the core.", "The remaining notes are on the crystal's structure and ground state.", "Sm is calculated as trivalent, with its 4f electrons held in the core, so their moment and levels are left out. Its PAW file is pslibrary's, regenerated with an added f projector that was set by agreement with VASP.", "Sm's empty 4f level may really lie below the conduction band, and narrow the gap.", "The gap in r²SCAN is usually too narrow, unless a real 4f level lies inside it."], "values": {"conductivity_W_per_m_K": 4.5, "conductivity_by_axis_W_per_m_K": {"a": 5.0, "b": 5.0, "c": 3.6}, "isotopically_pure_conductivity_W_per_m_K": 4.5, "conductivity_in_100_nm_grains_W_per_m_K": 3.5, "conductivity_by_axis_within_one_100_nm_grain_W_per_m_K": {"a": 3.8, "b": 3.8, "c": 2.8}, "frequency_below_which_heat_is_carried_in_100_nm_grains_cm-1": {"50%": 85, "90%": 261}, "percent_of_heat_by_the_lowest_three_branches_in_100_nm_grains": 67, "lattice_thermal_diffusivity_mm2_per_s": 1.5, "isochoric_heat_capacity_MJ_per_m3_K": 3.07, "heat_carriers": {"median_free_path_nm": 20, "median_speed_km_per_s": 3.0, "median_lifetime_ps": 5.1, "percent_of_heat_capacity_that_carries_half_the_heat": 0.93}, "frequency_below_which_heat_is_carried_cm-1": {"50%": 70, "90%": 208}, "percent_of_heat_by_frequency_cm-1": {"0 to 50": 32, "50 to 100": 38, "100 to 150": 14, "150 to 200": 5, "200 to 250": 3, "250 to 300": 2, "300 to 350": 1, "over 350": 5}, "percent_of_heat_by_branch": {"1": 27, "2": 25, "3": 23, "4": 3, "5": 4, "6": 4, "7 to 36": 15}, "modes_that_carry_the_most_heat": [{"branch": 3, "at": "q = (1/9, 0, 0)", "equivalent_wavevectors": 4, "frequency_cm-1": 46, "speed_km_per_s": 6.3, "lifetime_ps": 20, "percent_of_heat": 5.4}, {"branch": 2, "at": "q = (1/9, 0, 0)", "equivalent_wavevectors": 4, "frequency_cm-1": 26, "speed_km_per_s": 4.4, "lifetime_ps": 33, "percent_of_heat": 4.3}, {"branch": 3, "at": "q = (1/9, 0, 1/5)", "equivalent_wavevectors": 8, "frequency_cm-1": 57, "speed_km_per_s": 5.9, "lifetime_ps": 9.6, "percent_of_heat": 3.6}, {"branch": 1, "at": "q = (1/9, 1/9, 0)", "equivalent_wavevectors": 4, "frequency_cm-1": 30, "speed_km_per_s": 3.7, "lifetime_ps": 34, "percent_of_heat": 2.6}, {"branch": 2, "at": "q = (1/9, 0, 1/5)", "equivalent_wavevectors": 8, "frequency_cm-1": 34, "speed_km_per_s": 3.7, "lifetime_ps": 17, "percent_of_heat": 2.5}, {"branch": 1, "at": "q = (1/9, 0, 1/5)", "equivalent_wavevectors": 8, "frequency_cm-1": 28, "speed_km_per_s": 3.0, "lifetime_ps": 26, "percent_of_heat": 2.5}, {"branch": 3, "at": "q = (0, 0, 1/5)", "equivalent_wavevectors": 2, "frequency_cm-1": 34, "speed_km_per_s": 5.8, "lifetime_ps": 27, "percent_of_heat": 2.2}, {"branch": 1, "at": "q = (1/9, 0, 0)", "equivalent_wavevectors": 4, "frequency_cm-1": 24, "speed_km_per_s": 3.3, "lifetime_ps": 24, "percent_of_heat": 1.8}], "heat_capacity_weighted_anharmonic_linewidth_percent_of_frequency": 2.5, "cubic_forces_at_classical_thermal_displacements_percent_of_harmonic": 20, "four_phonon_percent_of_heat_carrying_phonons_scattering": 6, "tunnelling_percent_of_conductivity": 8}, "structure": {"origin_choice": 2, "cell": {"a": 5.071, "c": 11.456}, "sites": [["Sm", "4a", 0, 0.25, 0.125], ["As", "4b", 0, 0.25, 0.625], ["O", "16f", 0.1395, 0.0023, 0.703]], "relaxed_in": "r²SCAN", "starting_structure": "a calculated one from the Materials Project"}, "ground_state": {"method": "r²SCAN", "program": "our DFT code", "energy_above_hull_meV_per_atom": 0, "magnetic_order_without_4f_moments": "none"}, "notes_on_the_results": {"notes": ["The conductivity would be 6% higher without four-phonon scattering, and unchanged in the relaxation-time approximation.", "Our own correction for the longest sound waves, which phono3py's mesh samples poorly, gives 12% of the conductivity.", "The grains' walls are taken to scatter every phonon. The conductivity in grains includes 0.37 W/(m K) of tunnelling, which was calculated again with the walls' scattering added to the modes' widths. The values by axis within one grain include tunnelling.", "Tunnelling isn't calculated again for the mean values without four-phonon scattering and with one isotope of each element, but is held at 0.37 W/(m K).", "By the fitted force constants, the lowest optical mode at Γ is 122 cm⁻¹, moving the atoms mostly perpendicular to c, with 88% of its kinetic energy on Sm; and the lowest mode of the waves that double the cell, at the zone-boundary point q = (0, 0, 1), is 80 cm⁻¹, moving the atoms mostly perpendicular to c, with 74% of its kinetic energy on Sm, 15% on As and 11% on O. A mode can be low because its atoms are heavy, so these shares needn't show which atom is held most loosely.", "A separate calculation of its harmonic spectrum, by frozen waves, found no imaginary mode at its own wavevectors."]}, "run_times": {"this_property": ["Drawing of randomly displaced supercells: 2 s on 4 vCPUs (AMD EPYC).", "Our DFT code, r²SCAN single point, 102 runs: from 5 s (36 atoms, 2×2×2 k-mesh) to 61 s (60 atoms, 12 k-points) on 4 vCPUs, summing to 31 min.", "Our DFT code, r²SCAN single point, 20 runs (60 atoms, 2×2×2 k-mesh): 6 to 15 s each on 16 vCPUs, summing to 3.2 min.", "Our DFT code, r²SCAN DFPT permittivity and Born charges with their ground state (12 atoms, 75 k-points, 144-point k-mesh for the field's response in a reduced basis, 384-point k-mesh for the sum of the electric susceptibility): 3.3 min on 4 vCPUs (Intel Xeon 6975P-C).", "phono3py and FourPhonon, phonon Boltzmann transport with three-phonon scattering and randomly sampled four-phonon processes, after a fit of force constants to given forces (12 atoms, 810 three-phonon q-points): 3.9 min on 16 vCPUs (AMD EPYC).", "Together these used 4.2 vCPU-hours."]}}